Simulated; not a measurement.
{"formula": "Y2Fe2B2C", "space_group": "C2/m", "property": "Bader charges", "method": {"name": "r²SCAN, with Bader's analysis of the density", "program": "our DFT code", "known_error": "In our tests on over 100 crystals, our DFT code's and VASP's mean charges of an element differed by 0.01 e in the median, and by about 0.3 e at most, in perchlorates, where our DFT code's match a calculation with all the electrons."}, "notes": ["A Bader charge is not an oxidation state: in a salt it's usually smaller, and in an alloy it also counts how the atoms share the space.", "Our own script averages the atoms' charges, and gives any maximum of the density on a bond between two like atoms of a non-metal or metalloid to those atoms.", "Electrons between the atoms, as in an electride, count as an atom's unless the density has a maximum there.", "The remaining notes are on the crystal's structure and ground state.", "r²SCAN puts the magnetic metals Cr, Fe and Co too low in energy beside many of their compounds, so one that has been made can seem unstable, most of all where that element is among its competing phases."], "caution": "The crystal's structure or ground state is in some doubt; see the notes after the results.", "values": {"mean_charges_e": {"Y": 1.75, "Fe": 0.01, "B": -0.99, "C": -1.52}, "mean_basin_volumes_Å3": {"Y": 14.4, "Fe": 12.0, "B": 14.2, "C": 12.3}}, "structure": {"cell": {"a": 10.178, "b": 3.564, "c": 6.401, "beta": 126.37}, "sites": [["Y", "4i", 0.4385, 0, 0.6866], ["Fe", "4i", 0.2029, 0, 0.0931], ["B", "4i", 0.1962, 0, 0.7683], ["C", "2a", 0, 0, 0]], "relaxed_in": "r²SCAN", "starting_structure": "a calculated one, made by putting other elements into a structure from the Materials Project or the Crystallography Open Database and relaxing it with the learned potential PET-OMat"}, "ground_state": {"method": "r²SCAN", "program": "our DFT code", "energy_above_hull_meV_per_atom": 45, "magnetic_order": "antiferromagnetic"}, "notes_on_the_results": {"notes": ["The remaining notes are on the crystal's structure and ground state.", "DFT often gives a metal weak moments that the real one lacks, so this one's may not be real."]}, "run_times": {"this_property": ["Our DFT code, r²SCAN single point with Bader charges (14 atoms, 576 k-points, spin-polarised): 75 s on 16 vCPUs (AMD EPYC)."]}}